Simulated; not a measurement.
{"formula": "BaRhPdSb2", "space_group": "P4/nmm", "property": "optical response and colour of a metal", "method": {"name": "r²SCAN", "program": "dft", "known_error": "In our tests on 21 metals, its reflectance near 633 nm missed the measured one by 4 percentage points in the median, but by 19 to 28 in copper, TiN and AuAl₂, and in an earlier test by 38 in VN."}, "notes": ["The spectrum is that of independent particles, without local fields or spin–orbit coupling. The free electrons' damping isn't calculated, but taken as 0.1 eV. The transitions between bands are smeared by 0.1 eV, and their lifetimes, which would smooth peaks and dips, are left out.", "A reflectance is a flat surface's at normal incidence, and the colour is that of its mirror reflection in daylight. They and ε are means over polarisations. The film is free-standing and has that mean ε, and the sunlight is AM1.5G. The sphere is far smaller than the wavelength, and a value for a range is a mean over photon energy. The dip is the lowest clear local minimum from 390 to 750 nm, and its place is only rough.", "The lowest plasmon is taken as the first energy at which ε₁ rises through zero with an ε₂ under 2, or under 5 if that zero is sharp. The strongest peak of energy loss can lie far higher. Over 8 eV ε₁ often grazes zero, so the plasmon can be many eV wide, and another zero could have counted. Its energy hasn't been tested against measurement."], "structure": {"origin_choice": 2, "cell": {"a": 4.766, "c": 10.472}, "sites": [["Ba", "2c", 0.25, 0.25, 0.2477], ["Rh", "2c", 0.25, 0.25, 0.6146], ["Pd", "2a", 0.75, 0.25, 0], ["Sb", "2b", 0.75, 0.25, 0.5], ["Sb", "2c", 0.25, 0.25, 0.8709]], "relaxed_in": "r²SCAN", "starting_structure": "a calculated one from the Open Quantum Materials Database"}, "values": {"unscreened_plasma_energy_of_free_electrons_eV": 4.31, "least_unscreened_plasma_energy_over_polarisations_eV": 3.07, "polarisation_of_plasmon_and_onset": "across c", "lowest_plasmon_eV": 12.31, "interband_onset_eV": null, "reflectance_percent": {"450 nm": 27, "550 nm": 41, "633 nm": 50, "650 nm": 55}, "permittivity_at_633_nm": {"ε1": -3.7, "ε2": 5.7}, "dip_in_reflectance": {"wavelength_nm": 450, "reflectance_percent": 27}, "interband_ε2": {"0.5 eV": 58, "0.75 eV": 38, "1 eV": 29, "1.25 eV": 19, "1.5 eV": 12, "2 eV": 5.5, "3 eV": 6.8, "5 eV": 8.1}, "plasmonic_quality_−ε1/ε2_at_633_nm": 0.64, "colour_CIELAB": {"L*": 70, "a*": 4, "b*": 17, "C*": 17}, "sunlight_absorbed_by_an_opaque_piece_percent": 43, "daylight_through_a_10_nm_film_percent": 57, "width_of_hyperbolic_range_eV": 0.0, "absorption_of_a_small_sphere_in_water_um2_per_um3": {"400 to 700 nm": 29, "700 to 1350 nm": 7.5}, "mean_interband_ε2_from_800_to_2500_nm": 29}, "ground_state": {"method": "r²SCAN", "program": "dft", "energy_above_hull_meV_per_atom": 1, "magnetic_order": "none"}, "notes_on_the_results": {"notes": ["The free electrons' plasma energy is 4.31 eV (4.8 across c and 3.1 along c). The plasmon is given for light polarised across c, where the crystal conducts best. That polarisation's ε₁ first rises through zero at 2.08 eV, but with an ε₂ of 6.1 that is too damped to count as a plasmon. The lowest zero that is sharp, or has little loss, is the plasmon at 12.31 eV.", "Up to 8 eV, the mean ε₂ of the transitions between bands has a local peak of 8.1 at 5.1 eV. For light polarised across c, the ε₂ of the transitions between bands is already over 1 at 0.3 eV, the lowest energy that is looked at, so no onset is given. A clear window, in which it stays under 1 just above the plasmon, is looked for only where the plasmon lies under 5 eV.", "At 633 nm, by axis, ε is −1.8 + 5.4i across c and −7.5 + 6.3i along c. Depending on the polarisation, it reflects 41% across c and 67% along c, a contrast of 26 points.", "Between 0.5 and 5 eV, a small sphere of it in water absorbs with its most prominent peak at 2.33 eV, where its cross-section for each volume is 38 μm² per μm³ and ε is −3.2 + 4.0i for the polarisation that absorbs most. The sphere's plasmon needs ε₁ near −3.5 and a small ε₂.", "From 5.62 eV to 7.19 eV, ε₁ is negative for one polarisation and positive for another, and that is the widest of several such stretches. But to count as hyperbolic it has to be larger in size than ε₂ in both, and no such range is 0.05 eV wide. Within that stretch it comes nearest at 6.44 eV, where ε is −0.80 + 5.9i across c and 1.3 + 5.5i along c."]}, "run_times": {"this_property": ["r²SCAN single point with independent-particle optics (10 atoms, 294 k-points, 147-point k-mesh for the optics, 175 bands, k·p interpolation between the k-points): 85 s on 4 vCPUs (AMD EPYC)."]}}